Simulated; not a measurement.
{"formula": "Si", "space_group": "P6_3/mmc", "property": "point defect", "of": {"defect": "In on Si's site"}, "method": {"name": "r²SCAN supercell at one k-point, searched from several starting structures in PBEsol, corrected for its size, and set against HSE06's band edges", "program": "VASP 6.6.1, with our DFT code for the band edges and the permittivity, and pydefect 0.10.1 for the correction", "known_error": "Twenty-four acceptors' levels were 0.26 eV from measured ones on average, and mostly too deep; formation energies were 0.5 eV off for Schottky and Frenkel pairs, nearly all in halides, and a like calculation of neutral oxygen vacancies was 0.8 eV off."}, "notes": ["Charges from +1 to −1 were calculated, in a supercell of 48 atoms whose images lie 9.9 Å apart. There, at one mean-value k-point, away from Γ, VASP relaxed seven defect structures with PBEsol, and then, with r²SCAN, the best at each charge that the defect held. A relaxation stops, often at its first step in the second functional, once it is predicted to gain under 4 meV more in the first or 8 meV in the second, and that gain is counted. One that runs out of steps may have up to 50 meV left. The size correction (after Kumagai and Oba) uses a static permittivity of 11.4 to 12.3 by axis.", "Only the nearest neighbours are listed, so longer bonds may be left out."], "caution": "The crystal's structure or ground state is in some doubt; see the notes after the results.", "structure": {"cell": {"a": 3.833, "c": 6.341}, "sites": [["Si", "4f", "1/3", "2/3", 0.0631]], "relaxed_in": "r²SCAN", "starting_structure": "a calculated one from the Materials Project"}, "values": {"host_band_gap_eV": 0.97, "stable_charges": [0, -1], "transition_levels": [{"charges": "0/-1", "above_valence_band_eV": 0.04, "below_conduction_band_eV": 0.93, "kind": "shallow acceptor"}], "formation_energy_with_fermi_level_at_valence_band_top_eV": {"0": 1.56, "-1": 1.6}, "formation_energy_with_fermi_level_in_mid_gap_eV": 1.11, "growth_for_these_energies": {"favours_the_defect": "most", "chemical_potentials_from_elements_at_0_K_eV": {"In": 0.0, "Si": 0.0}, "in_equilibrium_with": ["the phases into which the crystal would decompose, in its place", "elemental In"]}}, "measured": ["Measured on Si (diamond, Fd-3m): defect level above the valence band 0.157 eV (for In, acceptor).", "Measured on Si (diamond, Fd-3m): defect level above the valence band 0.16 eV (for In, acceptor).", "Measured on Si (Fd-3m): defect level above the valence band 0.16 eV (for In, deep acceptor).", "Measured on Si (Fd-3m): defect level above the valence band 0.16 eV (for In, 300 K, acceptor)."], "ground_state": {"method": "r²SCAN", "program": "our DFT code", "energy_above_hull_meV_per_atom": 13, "magnetic_order": "none"}, "notes_on_the_results": {"notes": ["Aligned by the mean electrostatic potential, HSE06's valence-band top lies 0.26 eV below r²SCAN's, and its conduction-band bottom 0.09 eV above r²SCAN's, whose gap is 0.62 eV with the supercell's settings. Unless it is said below, a deep level stays put while those edges move, so its depth changes by that edge's shift.", "The level (0/−1) is shallow: no deeper state of its hole was found by a search that began in PBEsol, and a hydrogen-like model with a calculated band mass of 0.39 free-electron masses binds it by roughly 0.039 eV.", "At a charge of −1, it has 4 Si at 2.51 Å, where Si had 4 Si at 2.36 Å.", "These energies put the crystal 13 meV per atom above its competing phases of other formulas, which is within the functional's error, so it is taken as level with them, which narrows the chemical potentials' range or fixes them.", "The remaining notes are on the crystal's structure and ground state.", "Another structure of this formula, a measured one (COD 4104917) in space group Fd-3m, lies 13 meV per atom below the crystal.", "At its size, the gap in r²SCAN is typically 20 to 40% too narrow, by our tests, and can be under half the real one."]}, "run_times": {"this_property": ["Our DFT code, r²SCAN single point (4 atoms, 144 k-points): 10 s on 4 vCPUs (Intel Xeon).", "Our DFT code, HSE06 single point with band energies (4 atoms, 245 k-points, bands at 2 k-points): 12 s on 16 vCPUs (AMD EPYC).", "Our DFT code, r²SCAN single point with band energies (4 atoms, 320 k-points, bands at 4 k-points): 13 s on 4 vCPUs (Intel Xeon).", "Our DFT code, r²SCAN DFPT Γ-point phonons, permittivity and Born charges with their ground state (4 atoms, 320 k-points, 1,568-point k-mesh for the density and further k-points of its own for the field's response): 2.9 min on 4 vCPUs (Intel Xeon).", "pydefect, finite-size charge corrections, 7 runs: 1 to 2 s each on 4 vCPUs, summing to 9 s.", "Its runs, timed or not, include those on the perfect crystal, and any on an element, but not those behind its hull of competing phases."]}}